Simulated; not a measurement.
{"formula": "KAg2AsO4", "space_group": "I-42m", "property": "infrared spectrum", "method": {"name": "r²SCAN, from the harmonic vibrations at Γ and the Born charges", "program": "dft", "known_error": "In our tests of r²SCAN on 200 measured infrared and Raman lines of 41 crystals, half of the frequencies were within 1.6% and nine in ten within 7%, soft ones worst, but no intensity was compared with a measurement."}, "notes": ["By symmetry, the optical modes are 2A1 + 2B1, seen in Raman spectra alone; 4B2 + 6E, seen in both Raman and infrared spectra; and A2, seen in neither.", "Only a few kinds of bond are examined in naming a mode's motion, so it may also stretch others.", "The lines are at their harmonic, transverse frequencies, and a negative one is imaginary. Stability away from Γ wasn't calculated. Intensities are areas, averaged over directions and for a mole of the formula as it's written. A relative one has the largest as 100, and is null where symmetry forbids the line. Brackets give the direction of the field that is absorbed. Only the main shares of the kinetic energy are given.", "The remaining notes are on the crystal's structure and ground state.", "r²SCAN puts Cu's and Ag's filled d levels too high, so such a compound's gap is typically 0.8 to 1.5 eV too narrow, and can close."], "structure": {"cell": {"a": 5.936, "c": 6.942}, "sites": [["K", "2a", 0, 0, 0], ["Ag", "4d", 0, 0.5, 0.25], ["As", "2b", 0, 0, 0.5], ["O", "8i", 0.1668, 0.1668, 0.6394]], "relaxed_in": "r²SCAN", "starting_structure": "a measured one from the Crystallography Open Database"}, "values": {"infrared_active_lines": 10, "strongest_line_cm-1": null, "as_calculated_for_the_unstable_structure": {"strongest_line_cm-1": 768, "its_intensity_km_per_mol": 1112, "total_intensity_km_per_mol": 3158, "highest_polar_longitudinal_frequency_cm-1": 811, "lines": [{"frequency_cm-1": -36, "symmetry": "B1", "relative_intensity": null, "raman_active": true, "kinetic_energy": "Ag 100%"}, {"frequency_cm-1": 52, "symmetry": "B2 (∥ c)", "relative_intensity": 6, "raman_active": true, "kinetic_energy": "Ag 45%, O 26%, As 20%"}, {"frequency_cm-1": 93, "symmetry": "E (⊥ c)", "relative_intensity": 4, "raman_active": true, "kinetic_energy": "O 47%, Ag 37%"}, {"frequency_cm-1": 112, "symmetry": "E (⊥ c)", "relative_intensity": 0, "raman_active": true, "kinetic_energy": "Ag 66%, K 28%"}, {"frequency_cm-1": 119, "symmetry": "E (⊥ c)", "relative_intensity": 14, "raman_active": true, "kinetic_energy": "K 60%, Ag 22%"}, {"frequency_cm-1": 166, "symmetry": "B2 (∥ c)", "relative_intensity": 10, "raman_active": true, "kinetic_energy": "K 81%"}, {"frequency_cm-1": 211, "symmetry": "E (⊥ c)", "relative_intensity": 7, "raman_active": true, "kinetic_energy": "O 56%, As 25%, Ag 19%", "motion": "stretches Ag–O"}, {"frequency_cm-1": 286, "symmetry": "A1", "relative_intensity": null, "raman_active": true, "kinetic_energy": "O 100%", "motion": "bends AsO₄ groups"}, {"frequency_cm-1": 332, "symmetry": "A2", "relative_intensity": null, "raman_active": false, "kinetic_energy": "O 100%", "motion": "turns AsO₄ groups"}, {"frequency_cm-1": 348, "symmetry": "B2 (∥ c)", "relative_intensity": 18, "raman_active": true, "kinetic_energy": "O 67%, As 33%", "motion": "bends AsO₄ groups"}, {"frequency_cm-1": 374, "symmetry": "B1", "relative_intensity": null, "raman_active": true, "kinetic_energy": "O 100%", "motion": "bends AsO₄ groups"}, {"frequency_cm-1": 410, "symmetry": "E (⊥ c)", "relative_intensity": 70, "raman_active": true, "kinetic_energy": "O 82%, As 16%", "motion": "bends AsO₄ groups"}, {"frequency_cm-1": 742, "symmetry": "B2 (∥ c)", "relative_intensity": 55, "raman_active": true, "kinetic_energy": "O 79%, As 21%", "motion": "stretches As–O antisymmetrically"}, {"frequency_cm-1": 768, "symmetry": "E (⊥ c)", "relative_intensity": 100, "raman_active": true, "kinetic_energy": "O 80%, As 20%", "motion": "stretches As–O antisymmetrically"}, {"frequency_cm-1": 772, "symmetry": "A1", "relative_intensity": null, "raman_active": true, "kinetic_energy": "O 100%", "motion": "stretches As–O symmetrically"}]}}, "ground_state": {"method": "r²SCAN", "program": "dft", "energy_above_hull_meV_per_atom": 0, "magnetic_order": "none"}, "notes_on_the_results": {"notes": ["No line or strength counts as a value, since the structure is unstable.", "The Born charges, as means over directions and each element's atoms, are 1.24 for K, 1.30 for Ag, 3.28 for As and −1.78 for O. A line's dipole needn't follow from the mean Born charges, since their principal values run from 0.94 to 1.48 for Ag and from −2.47 to −1.19 for O.", "An imaginary frequency means that in r²SCAN the crystal would distort along that vibration. Moving the atoms along the vibration at 36i cm⁻¹ would lower the space group to I222."]}, "run_times": {"this_property": ["r²SCAN DFPT Γ-point phonons, permittivity and Born charges with their ground state (8 atoms, 5×5×5 k-mesh, further k-points of its own for the field's response): 24 s on 16 vCPUs (AMD EPYC)."]}}